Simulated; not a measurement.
{"defect": "interstitial O", "place": "8.1 Å into the Si from interface 1, Si(001) under Si₄O₅N₂", "stack": "Si₄O₅N₂ on Si(001)", "series": ["interstitial O in a stack of Si₄O₅N₂ on Si(001), by its depth at interface 2, Si(001) under Si₄O₅N₂"], "model": "The clean cell has 236 atoms and is 11.5 × 11.5 Å in the plane. It repeats 18 Å of Si and 11 Å of amorphous Si₄O₅N₂, with no vacuum. In the plane the Si has r²SCAN's lattice constant (a = 5.444 Å). The film is one small, fully bonded network of about 2.4 g/cm³, which stands in for the glass. The channel's atoms with one, two and three bonds to O or N number 4, 4 and 1 at interface 1, and 4, 5 and 3 at interface 2. The cell is one of 48 networks that were annealed by switching bonds under a model of springs, with six H atoms on chosen sorts of site. The learned potential PET-MAD relaxed the lowest, and r²SCAN chose among eight for a low energy, a clean gap, a small field in the channel and a usual density. The cell was aged until 47 anneals and pushes with PET-MAD proposed nothing that r²SCAN put 0.01 eV lower. r²SCAN then relaxed its atoms and its period. A real interface has many local structures, and this is only one.", "method": "Plane-wave PAW DFT in our DFT code, with waves that fade out about a cutoff of 510 eV and end at 561, the one k-point (¼, ¼, ¼) and 0.01 eV of Gaussian smearing. The meta-GGA r²SCAN and the screened hybrid HSE06 each relaxed all the atoms, at a fixed lattice. The learned potential PET-MAD, which knows no charge, relaxed 68 starts near this site and proposed 32 forms. Rough neutral single points, and then the relaxed states' orbitals, suggested which charges could be stable with the Fermi level between about -0.2 and 1.4 eV on HSE06's scale below. No charge past ±4 was tried, nor past ±2 in a cell that differs from the clean one only by an O atom or an added H. r²SCAN relaxed the likeliest forms, and some that were built by rule, with the charge +1, 0 or −2. In each charge that it held, it also relaxed any new form among the lowest two that another learned potential found from those forms and 32 or more distortions. That search had two rounds, whose starts and forms are counted together, repeats included. The second had more and other distortions, and handed up to twice as many forms to r²SCAN. HSE06 relaxed the lowest of them and further starts, with the charge +1 or 0. Each charge's lowest state was then solved again, in every functional, with a free spin and a search for lower electronic states. A charge counts only if it stays at the defect. Its periodic images are removed by this study's own solution of Komsa and Pasquarello's model, with a Gaussian charge and a fitted dipole between layers of calculated permittivity, lined up at the far atoms. As a check, HSE06 relaxed each state again in a cell of twice the area, without that search. A layer's band edges are calculated apart, in the same functional on a k-mesh, and lined up by the potential at its inner atoms. They are the bulk material's, and lack a thin layer's confinement, though a monolayer's are those of the lone sheet. A crystal's have r²SCAN's shift from spin–orbit coupling, which nothing else has, and a glass's lie in the tails of its bands. No energy has vibrations or temperature.", "known_errors": "Against 10 measured levels of dangling bonds at Si and SiC under SiO₂, HSE06 was 0.58 eV off on average (28% of the gap). That failed our check, as it did no better between like cases than predicting no change. On Si its +1/0 levels were on average 0.31 eV too low (28%), and its 0/−1 levels 0.13 eV too high (12%). On SiC those of a C adatom over a second-layer C, which may not be the measured centre, were 2.01 eV too high (62%). Against 46 measured levels of main-group defects in bulk crystals, placed in the middle of such stacks' channels, HSE06 gave a value for 43, and was 0.13 eV off on average (7% of the gap). That missed our marks, but beat predicting no change between like cases. Against 24 measured levels of transition metals placed likewise, HSE06 was 0.18 eV off on average (13% of the gap). That passed our check. Against 9 measured levels in insulators, which are less surely assigned, HSE06 gave a value for 7, and was 0.54 eV off on average (8% of the insulator's calculated gap), mostly too low. That missed our marks, but beat predicting no change between like cases. Against 36 measured valence offsets at insulators, HSE06 was 0.73 eV off on average (36% of their size), mostly too low. That missed our marks, but beat predicting no change between like cases. HSE06's isotropic hyperfine couplings were a median of 22% from 9 measured ones. That missed our marks, but beat predicting no change between like cases. A 4×4 k-mesh moved r²SCAN's formation energies of seven defects by up to 0.03 eV (about 1%) in a stack on Si that is 12 Å wide, and a Si vacancy's by 0.18 eV (about 5%) in one of 11 Å. The search for forms had one round unless the method says two, and it can miss a lower one, above all in a glass. After one round, a harder search put some charge over 0.1 eV lower in r²SCAN in 18 of 70 random defects, by 0.55 eV on average (19% of those formation energies) and up to 1.3. After two, a third round did so in 8 of 50 others, by 0.47 eV on average (23% of those formation energies) and up to 1.0. A state with fewer than two unpaired electrons had our DFT code's light search for lower electronic states, and its standard one lowered none of 180 such states. In 139 defects, VASP's r²SCAN levels on the same structures differed by 0.02 eV on average (0.8% of the first layer's HSE06 gap).", "notes": ["None of the other charges that were tried gave HSE06 a deep level in that range. This cell can't show a shallow level."], "conventions": "Edges, levels and orbitals count from each functional's own valence edge of Si, where that layer comes nearest to the defect. A formation energy has the Fermi level there, and exchanges atoms with O₂ molecules. Atoms keep their numbers in the clean stack. The near atoms' places count from the defect's centre, with z across the layers. Each is at its periodic image nearest that, so a bond may cross the cell's edge. An IAO charge is an atom's charge in our DFT code's intrinsic atomic orbitals.", "band_edges_eV": {"HSE06": {"Si": {"valence": 0.0, "conduction": 1.13}, "amorphous Si₄O₅N₂": {"valence": -2.52, "conduction": 3.48}}, "HISS": {"Si": {"valence": 0.0, "conduction": 1.41}, "amorphous Si₄O₅N₂": {"valence": -2.85, "conduction": 4.02}}, "TASK": {"Si": {"valence": 0.0, "conduction": 1.0}, "amorphous Si₄O₅N₂": {"valence": -2.4, "conduction": 4.22}}, "r²SCAN": {"Si": {"valence": 0.0, "conduction": 0.76}, "amorphous Si₄O₅N₂": {"valence": -2.12, "conduction": 2.91}}, "G₀W₀ from HSE06, in the bulk crystal, on HSE06's scale, with no like correction to the defect's levels": {"known_error": "G₀W₀'s edges aren't shown to be better than the hybrids'. It has no vertex terms or vibrations, its gap of Si is 1.41 eV, or 26% over the 1.12 measured at room temperature, and a start from r²SCAN made seven crystals' gaps 6 to 15% narrower.", "Si": {"valence": -0.55, "conduction": 0.86}}}, "lowest held charges as the Fermi level rises through the gap of Si": {"HSE06": ["0"], "HISS": ["0"], "TASK": ["0"], "r²SCAN": ["0"]}, "charge_states": [{"charge": "0", "formation_energy_eV": {"HSE06": -2.68, "HISS": -2.95, "r²SCAN": -2.83}, "in_HSE06": {"net_spin_moment_mu_B": 0, "atoms": [{"atom": "O237", "bonds_angstrom": {"Si56": 1.617, "Si65": 1.617}, "bond_angles_degrees": [158.6], "iao_charge": -0.92}, {"atom": "Si56", "bonds_angstrom": {"O237": 1.617, "Si64": 2.326, "Si47": 2.342, "Si53": 2.356}, "bond_angles_degrees": [94.6, 103.5, 110.3, 114.3, 114.7, 116.6], "iao_charge": 0.57, "iao_charge_in_the_clean_stack": 0.0}, {"atom": "Si65", "bonds_angstrom": {"O237": 1.617, "Si55": 2.302, "Si80": 2.319, "Si74": 2.342}, "bond_angles_degrees": [95.4, 102.7, 109.6, 114.4, 115.7, 115.8], "iao_charge": 0.56, "iao_charge_in_the_clean_stack": 0.0}], "new_bonds_angstrom": {"Si56–O237": 1.62, "Si65–O237": 1.62}, "broken_bonds_angstrom": {"Si56–Si65": 3.18}, "largest_move_of_a_host_atom_angstrom": {"within 5 Å": 0.41, "beyond": 0.13}, "included_correction_for_periodic_images_eV": 0.0, "near_atoms_angstrom": {"O237": [0.0, 0.0, 0.0], "Si56": [0.14, -1.16, -1.12], "Si65": [0.15, 1.45, 0.69], "Si64": [0.18, -2.9, 0.41], "Si80": [-1.81, 1.32, 1.92], "Si74": [2.14, 1.24, 1.91], "Si53": [-1.83, -0.92, -2.4], "Si55": [0.15, 3.08, -0.94], "Si47": [2.12, -0.88, -2.33], "Si89": [-1.7, -0.77, 2.98], "Si79": [-1.75, -2.75, 1.75], "Si83": [2.09, -0.81, 3.11], "Si62": [-3.65, -0.81, -0.89], "Si71": [-3.65, 1.16, 0.45], "Si73": [2.11, -2.75, 1.77], "Si66": [3.99, 1.17, 0.42], "Si52": [-1.77, 3.0, -2.32]}}, "change of HSE06's formation energy in a cell of twice the area, eV": -0.03, "higher_forms_without_the_electronic_search": {"r²SCAN": [{"eV_higher": 0.06, "net_spin_moment_mu_B": 0, "new_bonds_angstrom": {"Si62–O237": 1.62, "Si71–O237": 1.62}, "broken_bonds_angstrom": {"Si62–Si71": 3.16}}, {"eV_higher": 0.2, "net_spin_moment_mu_B": 0, "new_bonds_angstrom": {"Si53–O237": 1.62, "Si62–O237": 1.62}, "broken_bonds_angstrom": {"Si53–Si62": 3.14}}]}}], "charges_tried_and_not_held": {"HSE06": {"+1": "a hole lay in the stack's own filled states, wholly or in part"}, "r²SCAN": {"+1": "a hole lay in the stack's own filled states, wholly or in part"}}, "agreement_of_the_functionals": {"formation_energies_of_one_sign": "1 of 1"}, "run_times": ["r²SCAN relaxation in our DFT code, 9 runs (236 to 237 atoms): 60 to 249 s each on 16 vCPUs (AMD EPYC, Intel Xeon).", "search of the defect's forms with the learned potential PET-MAD, 2 runs (237 atoms): 422 to 498 s each on 16 vCPUs (AMD EPYC).", "r²SCAN single point with a search for lower states in our DFT code, 2 runs (236 to 237 atoms): 93 to 166 s each on 16 vCPUs (AMD EPYC, Intel Xeon).", "r²SCAN rough single points on the proposed forms in our DFT code, 5 runs (237 atoms): 81 to 176 s each on 16 vCPUs (AMD EPYC, Intel Xeon).", "relaxations with a learned potential, and not DFT, 2 runs (237 atoms): 5 to 7 s each on one shared H100.", "HSE06 relaxation in our DFT code (236 atoms): 245 s on 16 vCPUs (AMD EPYC).", "HSE06 single point with a search for lower states in our DFT code (236 atoms): 29 s on one H200.", "HSE06 relaxation in our DFT code, 3 runs (237 to 473 atoms): 18 to 33 s each on one H100.", "HSE06 single point with a search for lower states in our DFT code (237 atoms): 29 s on one H100.", "HISS single point with a search for lower states in our DFT code (237 atoms): 80 s on one H100.", "HISS single point with a search for lower states in our DFT code (236 atoms): 48 s on one H200.", "TASK single point with a search for lower states in our DFT code (237 atoms): 10 s on one H100.", "TASK single point with a search for lower states in our DFT code (236 atoms): 90 s on 16 vCPUs (AMD EPYC).", "HSE06 relaxation in our DFT code (472 atoms): 36 s on one H200."]}